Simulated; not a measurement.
{"material": "amorphous SiO₂/largely crystalline HfO₂ with an oxide layer of 75% Pm and 25% Lu", "family": "dipole layers between amorphous silica and largely crystalline hafnia", "design": {"dopant": "Pm", "codopant": "Lu", "share": 25}, "added_cations_1e14_per_cm2": {"Lu": 1.81, "Pm": 5.44}, "method": "Learned potentials made this structure. NEP89 quenched the two films, and PET-MAD relaxed them, and then, with every mass set to 25 u, melted the middle of the stack at 5000 K, held it at 3200 K for 4.5 ps, cooled it to 1400 K in 9 ps and then to 100 K, and relaxed it. r²SCAN in our DFT code at 500 eV (PAW, Γ point, dipole correction) then relaxed it for up to 12 steps, towards 0.12 eV/Å. Atoms tagged 0 stayed where the potentials put them, and those tagged 2 moved as one body. The undoped stacks' and crystalline oxides' values were calculated beforehand in our DFT code, with the same PAW files. A threshold shift is the vacuum step of a blank, which is the same stack with a layer of HfO₂, less this stack's. The learned potential is poor for open 4f shells, so it melted La in place of Pm, and only the DFT relaxation tells the two apart. There Pm is trivalent, with its 4f electrons held in the core, so their levels are left out of the gap.", "check_against_measurements": "This method missed its check: for six elements, differences between mean shifts were 0.32 V off, where 0.25 was allowed and predicting no change gives 0.44. That supports a large change's direction, and not its size. The other quantities are unchecked. No measured shift was compared for Lu. No measured shift was compared for Pm.", "limits": "There is no silicon channel, gate metal or fixed charge, and the layer was put at the interface by hand. The potentials have no explicit long-range electrostatics. PET-MAD's energies favour large dipoles more than r²SCAN's do, so it probably exaggerates differences between layers. The slab's free faces can set its gap. The melt's height is fixed by an assumed volume for each oxide, which the added thickness mostly repeats.", "note": "This is one small glass. Its step scatters from glass to glass by 0.6 to 1.2 V, depending on the layer, so only the mean of many is a prediction. A state's shares are as our DFT code divides it among the atoms, and another division would give other shares.", "caution": "Some of these results are doubtful; see the notes after them.", "zero_of_the_shifts": "The blank only adds HfO₂ to HfO₂, which should shift nothing, yet its vacuum step lies 0.26 ± 0.05 V from that of the stack with no layer, for an unknown cause. So the zero of these shifts is unsure by about that much, and those from the blank were mostly more negative than the measured ones.", "threshold_shift_of_all_cells_V": {"mean": -0.465, "standard_error": 0.071, "cells": 128, "mean_from_the_stack_with_no_layer": -0.201}, "r2SCAN": {"vacuum_step_hafnia_less_silica_eV": -0.299, "slab_gap_eV": 4.007, "highest_filled_state_shares": {"Si": 0.0, "O": 0.93, "Hf": 0.05, "Pm": 0.02, "Lu": 0.0}, "lowest_empty_state_shares": {"Si": 0.13, "O": 0.65, "Hf": 0.05, "Pm": 0.15, "Lu": 0.02}, "threshold_shift_V": -0.941, "largest_force_left_eV_per_angstrom": 0.522, "dopants": {"Lu": {"effective_coordination_number": 4.9, "oxygen_bond_angstrom": 2.163, "share_of_its_oxygens_on_Si": 0.45, "share_of_its_oxygens_on_Hf": 0.36}, "Pm": {"effective_coordination_number": 5.25, "oxygen_bond_angstrom": 2.366, "share_of_its_oxygens_on_Si": 0.32, "share_of_its_oxygens_on_Hf": 0.6}}, "Si_O_Si_bridges": 43, "oxygens_on_one_Si": 10, "O_O_bonds": 0}, "structure_from_the_learned_potentials": {"cell_angstrom": [10.5, 10.5, 29.0], "elements": "Si Si O O O O Si Si O Si Si Si O O Si O O O O O Si Si Si O Si Si O O Si Si O Si O O O O O Si Si O O O O O O O O O O O Si O Si O O O Si O O O Si O O O O O O O O Si Si O O O O O Hf Hf Hf O O O Hf O O O O O Hf O Hf O Hf O O O O Hf O O Hf O Hf Hf Hf O O Hf Hf O Hf O O O O O Hf O O O O O Hf Hf Hf O Hf O Hf O O O O O O Hf O O O O O Hf O Hf Pm O O Lu O O O Pm Pm Pm O O O Pm O Lu O O Pm O", "tags": "11101110100010000010101010011111000100001110011001001010010111100110010111211111121212222121212112221222111211222212111221212112221111222222112111111111111111111111", "positions_angstrom": [[3.15, 0.474, 12.609], [8.137, 1.027, 9.113], [1.827, 5.663, 9.388], [2.651, 1.291, 7.087], [4.586, 0.066, 13.32], [2.972, 10.152, 11.188], [5.685, 8.301, 15.747], [8.625, 1.405, 5.978], [6.505, 9.084, 12.253], [2.862, 2.906, 7.018], [1.826, 6.92, 8.37], [10.411, 3.842, 5.928], [2.6, 4.408, 13.637], [6.499, 3.457, 7.251], [7.624, 4.631, 7.295], [4.256, 3.054, 6.096], [7.015, 5.874, 6.471], [8.949, 10.359, 5.555], [6.442, 9.52, 14.833], [7.37, 8.236, 5.429], [0.055, 3.211, 11.338], [3.783, 0.12, 7.125], [2.344, 4.182, 9.731], [3.461, 9.398, 6.094], [6.056, 7.922, 11.194], [7.291, 8.768, 8.636], [8.755, 1.414, 7.621], [6.584, 4.283, 11.046], [6.164, 10.23, 13.362], [7.713, 3.793, 10.013], [0.104, 1.961, 12.324], [3.546, 3.706, 12.49], [2.096, 7.242, 5.224], [6.136, 8.044, 7.746], [7.091, 1.838, 5.492], [0.594, 6.217, 14.19], [9.135, 4.276, 6.841], [0.604, 6.722, 5.712], [6.324, 7.329, 6.282], [3.176, 3.6, 8.476], [3.326, 2.105, 12.436], [0.445, 4.57, 12.176], [7.254, 2.338, 9.525], [7.843, 4.937, 8.859], [9.776, 2.42, 5.346], [7.225, 7.952, 10.061], [2.02, 8.213, 9.442], [1.421, 3.504, 6.511], [3.222, 7.095, 7.547], [6.224, 6.565, 12.16], [3.409, 7.758, 6.069], [8.639, 8.682, 7.676], [6.333, 4.927, 12.478], [4.869, 7.239, 5.56], [4.583, 8.217, 10.542], [10.0, 7.893, 5.447], [8.78, 8.806, 6.028], [6.339, 6.887, 15.37], [7.026, 10.352, 8.883], [3.333, 4.31, 11.02], [0.982, 4.733, 13.668], [4.967, 4.26, 13.063], [9.109, 3.616, 10.771], [5.224, 0.85, 6.9], [3.758, 9.966, 8.586], [3.689, 2.588, 19.961], [1.134, 3.176, 10.112], [0.204, 5.249, 5.091], [0.657, 6.54, 7.329], [3.318, 9.133, 9.917], [5.748, 2.313, 6.379], [9.054, 0.573, 10.342], [8.86, 2.745, 19.642], [5.854, 3.884, 18.033], [7.884, 2.55, 23.904], [9.022, 6.437, 16.026], [7.556, 2.792, 14.836], [4.808, 4.498, 19.73], [4.734, 7.695, 19.703], [3.166, 4.382, 18.363], [0.743, 1.01, 18.171], [2.634, 6.054, 23.897], [9.834, 7.776, 19.712], [10.325, 2.553, 23.846], [0.378, 3.726, 14.797], [7.886, 6.048, 23.899], [2.627, 9.554, 23.901], [10.279, 7.805, 21.89], [9.03, 7.802, 23.476], [6.164, 9.471, 20.144], [6.443, 9.55, 22.376], [0.914, 2.554, 20.244], [9.031, 0.799, 23.478], [0.876, 6.046, 20.213], [7.556, 4.296, 22.087], [8.103, 3.466, 16.644], [0.712, 7.8, 18.268], [3.777, 0.801, 23.476], [5.029, 0.8, 21.892], [7.558, 0.797, 22.09], [2.193, 2.555, 18.552], [5.03, 7.799, 21.89], [3.777, 7.803, 23.473], [3.78, 4.302, 23.478], [9.966, 0.875, 19.73], [8.529, 0.78, 18.107], [7.082, 1.02, 13.138], [1.194, 6.055, 22.37], [7.4, 9.688, 18.571], [6.16, 6.082, 20.24], [6.444, 6.049, 22.375], [7.557, 7.801, 22.088], [5.029, 4.3, 21.893], [10.281, 0.801, 21.89], [0.864, 9.66, 20.187], [10.326, 6.054, 23.843], [2.212, 6.252, 18.592], [4.133, 8.533, 15.4], [8.927, 5.86, 19.435], [2.307, 7.805, 22.082], [2.308, 0.804, 22.085], [3.65, 9.557, 20.028], [6.442, 2.547, 22.376], [7.269, 2.453, 18.375], [1.191, 9.554, 22.371], [8.882, 9.646, 20.051], [4.718, 0.815, 19.834], [10.321, 9.554, 23.846], [1.194, 2.553, 22.373], [2.632, 2.554, 23.902], [9.57, 9.124, 13.559], [0.631, 4.192, 18.128], [9.049, 1.51, 14.685], [5.716, 2.404, 15.46], [5.068, 9.55, 23.844], [9.03, 4.298, 23.474], [5.074, 2.55, 23.85], [5.076, 6.054, 23.849], [7.879, 9.55, 23.909], [2.308, 4.303, 22.087], [5.946, 0.852, 18.132], [10.097, 4.335, 19.852], [10.28, 4.299, 21.888], [2.067, 9.603, 18.574], [4.29, 0.665, 16.135], [6.006, 8.727, 17.294], [7.449, 4.54, 13.608], [9.136, 0.44, 12.492], [6.246, 2.48, 20.216], [8.4, 8.022, 18.248], [3.209, 7.964, 18.262], [1.916, 8.141, 15.139], [4.186, 4.528, 16.259], [0.661, 1.34, 15.428], [2.094, 0.122, 13.775], [2.734, 2.528, 16.428], [4.941, 6.212, 18.041], [8.525, 7.259, 14.037], [1.868, 9.885, 16.466], [0.11, 5.181, 16.3], [3.312, 0.774, 18.275], [2.111, 6.027, 16.483], [7.272, 6.083, 17.641], [3.524, 6.149, 20.207]]}, "structure_after_r2SCAN": {"cell_angstrom": [10.5, 10.5, 29.0], "elements": "Si Si O O O O Si Si O Si Si Si O O Si O O O O O Si Si Si O Si Si O O Si Si O Si O O O O O Si Si O O O O O O O O O O O Si O Si O O O Si O O O Si O O O O O O O O Si Si O O O O O Hf Hf Hf O O O Hf O O O O O Hf O Hf O Hf O O O O Hf O O Hf O Hf Hf Hf O O Hf Hf O Hf O O O O O Hf O O O O O Hf Hf Hf O Hf O Hf O O O O O O Hf O O O O O Hf O Hf Pm O O Lu O O O Pm Pm Pm O O O Pm O Lu O O Pm O", "tags": "11101110100010000010101010011111000100001110011001001010010111100110010111211111121212222121212112221222111211222212111221212112221111222222112111111111111111111111", "positions_angstrom": [[2.936, 0.721, 12.354], [8.121, 1.044, 9.101], [1.795, 5.676, 9.364], [2.651, 1.291, 7.087], [4.472, 0.45, 12.817], [2.738, 10.408, 10.941], [5.176, 8.686, 15.445], [8.625, 1.405, 5.978], [6.404, 9.133, 12.293], [2.862, 2.906, 7.018], [1.826, 6.92, 8.37], [10.411, 3.842, 5.928], [2.447, 4.952, 13.426], [6.499, 3.457, 7.251], [7.624, 4.631, 7.295], [4.256, 3.054, 6.096], [7.015, 5.874, 6.471], [8.949, 10.359, 5.555], [5.884, 10.064, 14.701], [7.37, 8.236, 5.429], [0.032, 3.275, 11.184], [3.783, 0.12, 7.125], [2.286, 4.188, 9.674], [3.461, 9.398, 6.094], [5.907, 8.047, 11.168], [7.291, 8.768, 8.636], [8.755, 1.414, 7.621], [6.449, 4.314, 10.972], [5.991, 10.514, 13.117], [7.63, 3.792, 10.007], [0.178, 2.093, 12.238], [3.366, 3.968, 12.462], [2.096, 7.242, 5.224], [6.136, 8.044, 7.746], [7.091, 1.838, 5.492], [0.182, 6.581, 13.66], [9.135, 4.276, 6.841], [0.604, 6.722, 5.712], [6.324, 7.329, 6.282], [3.176, 3.6, 8.476], [2.953, 2.398, 12.54], [0.512, 4.719, 11.778], [7.201, 2.336, 9.495], [7.843, 4.937, 8.859], [9.776, 2.42, 5.346], [7.129, 8.014, 10.082], [1.942, 8.248, 9.398], [1.421, 3.504, 6.511], [3.222, 7.095, 7.547], [6.009, 6.656, 12.031], [3.409, 7.758, 6.069], [8.639, 8.682, 7.676], [6.188, 5.054, 12.358], [4.869, 7.239, 5.56], [4.429, 8.374, 10.59], [10.0, 7.893, 5.447], [8.78, 8.806, 6.028], [6.152, 7.439, 15.061], [7.026, 10.352, 8.883], [3.305, 4.366, 10.921], [0.783, 5.138, 13.295], [4.844, 4.392, 13.038], [8.993, 3.59, 10.822], [5.224, 0.85, 6.9], [3.758, 9.966, 8.586], [3.332, 3.229, 19.402], [1.05, 3.159, 9.906], [0.204, 5.249, 5.091], [0.657, 6.54, 7.329], [3.182, 9.23, 9.883], [5.748, 2.313, 6.379], [9.104, 0.632, 10.277], [8.492, 3.346, 19.054], [5.6, 4.56, 17.375], [7.506, 3.211, 23.304], [8.755, 6.977, 15.672], [7.769, 3.175, 14.643], [4.501, 5.115, 19.119], [4.399, 8.33, 19.033], [2.884, 5.013, 17.762], [0.401, 1.749, 17.475], [2.257, 6.715, 23.298], [9.421, 8.385, 19.12], [9.948, 3.214, 23.247], [0.12, 4.105, 14.36], [7.508, 6.709, 23.299], [2.25, 10.214, 23.302], [9.902, 8.466, 21.29], [8.653, 8.462, 22.877], [5.802, 10.138, 19.613], [6.066, 10.21, 21.777], [0.567, 3.164, 19.646], [8.654, 1.46, 22.879], [0.466, 6.707, 19.668], [7.179, 4.957, 21.487], [8.233, 4.189, 16.295], [0.302, 8.453, 17.71], [3.4, 1.462, 22.877], [4.652, 1.461, 21.292], [7.181, 1.458, 21.491], [1.901, 3.196, 17.976], [4.653, 8.46, 21.29], [3.4, 8.463, 22.874], [3.403, 4.963, 22.878], [9.639, 1.51, 19.072], [8.149, 1.382, 17.515], [7.063, 1.142, 12.827], [0.817, 6.715, 21.771], [7.025, 10.294, 18.035], [5.824, 6.718, 19.598], [6.066, 6.709, 21.776], [7.18, 8.462, 21.489], [4.652, 4.961, 21.294], [9.904, 1.462, 21.291], [0.508, 10.386, 19.579], [9.949, 6.714, 23.244], [1.771, 6.81, 18.091], [3.691, 8.463, 14.843], [8.572, 6.447, 18.857], [1.93, 8.466, 21.483], [1.932, 1.465, 21.485], [3.293, 10.143, 19.445], [6.066, 3.208, 21.777], [6.895, 3.053, 17.758], [0.814, 10.215, 21.772], [8.526, 10.273, 19.441], [4.326, 1.414, 19.298], [9.944, 10.215, 23.246], [0.817, 3.214, 21.774], [2.255, 3.214, 23.303], [9.63, 9.312, 13.505], [0.414, 4.872, 17.691], [9.083, 1.753, 14.442], [6.137, 2.575, 15.448], [4.691, 10.21, 23.244], [8.654, 4.959, 22.874], [4.697, 3.21, 23.251], [4.699, 6.714, 23.25], [7.502, 10.211, 23.31], [1.931, 4.964, 21.487], [5.569, 1.432, 17.666], [9.71, 4.915, 19.301], [9.903, 4.96, 21.288], [1.738, 10.174, 18.006], [4.229, 1.329, 15.807], [5.324, 9.316, 16.986], [7.402, 4.862, 13.405], [9.139, 0.597, 12.446], [5.876, 3.181, 19.589], [7.914, 8.593, 17.703], [2.786, 8.497, 17.724], [1.372, 8.638, 14.682], [3.74, 5.511, 15.744], [0.786, 1.809, 14.917], [1.898, 0.198, 13.439], [2.678, 3.107, 15.822], [4.636, 6.844, 17.378], [8.265, 7.57, 13.714], [1.641, 10.419, 15.97], [-0.334, 5.543, 15.854], [2.962, 1.383, 17.737], [1.676, 6.564, 15.956], [6.97, 6.582, 17.175], [3.196, 6.748, 19.578]]}, "notes_on_the_results": {"known_limit": "Where our DFT code holds a lanthanide's 4f shell in the core, it uses pslibrary's PAW files with an added f projector. That projector was set by agreement with VASP, so a repeat in VASP isn't wholly independent. "}, "run_times": ["melt and quench of 2 cells with the learned potential PET-MAD, 64 runs (164 atoms): 3,929 to 6,379 s each on 4 vCPUs (AMD EPYC).", "r²SCAN relaxation in our DFT code, 128 runs (164 atoms): 197 to 1,053 s each on 16 vCPUs (AMD EPYC, Intel Xeon).", "HSE06 single point in our DFT code, 4 runs (164 atoms): 778 to 956 s each on 16 vCPUs (AMD EPYC, Intel Xeon)."]}